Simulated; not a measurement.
{"formula": "LaPoCl", "space_group": "P4/nmm", "property": "refractive index and optical absorption", "method": {"name": "r²SCAN+rVV10 by independent particles, moved to HSE06's gap, without excitons, local fields, phonons or spin–orbit coupling", "program": "dft", "known_error": "In our test on PbTe, whose gap spin–orbit coupling nearly closes, this method falsely made it a solar cell of 28% efficiency."}, "notes": ["If p, d or f levels of Po form a band edge, spin–orbit coupling mixes them, which can brighten a weak or forbidden transition, though not one that parity forbids, and can shrink the spread between polarisations. r²SCAN+rVV10 misplaces the f levels of La, so the transitions from or to them are unreliable.", "The onsets share the error of HSE06's gap. We have no test against measurement on compounds of Po or At, and in our tests on 56 of Tl, Pb or Bi, HSE06 without spin–orbit coupling missed the measured gap by 0.5 eV on average, and was usually too wide.", "The remaining notes are on the crystal's structure and ground state.", "Nearly all the compounds of Po from which the hull is built are copies of like elements' compounds, so a missing competing phase is likelier than usual.", "The ground state's two gaps alone don't show whether spin–orbit coupling has inverted the bands.", "Without spin–orbit coupling, the gap in r²SCAN+rVV10 of a compound of Pb, Bi or Po can be far wider than the real one, as it is in PbTe and Bi₂Te₃.", "With spin–orbit coupling a gap in r²SCAN+rVV10 is usually too narrow, unless the bands are inverted, so it needn't be nearer the real one than the gap without."], "caution": "Some of these results are doubtful; see the notes after them.", "structure": {"origin_choice": 2, "cell": {"a": 4.589, "c": 8.436}, "sites": [["La", "2c", 0.25, 0.25, 0.2337], ["Po", "2c", 0.25, 0.25, 0.6369], ["Cl", "2a", 0.75, 0.25, 0]], "relaxed_in": "r²SCAN+rVV10", "starting_structure": "a guess, made by putting other elements into another crystal's structure, with its cell estimated from like compounds, by learned potentials and a fit to DFT's volumes"}, "values": {"refractive_index_at_long_wavelengths": 2.95, "electronic_permittivity": 8.69, "refractive_index_at_589_nm": 3.44, "refractive_index_at_589_nm_by_polarisation": {"across c": 3.55, "along c": 3.22}, "birefringence_at_long_wavelengths": 0.233, "birefringence_at_589_nm": 0.334, "abbe_number": null, "onset_of_direct_absorption_at_1_per_μm_eV": 1.35, "onset_above_band_gap_eV": 0.43, "onset_of_direct_absorption_at_10_per_μm_eV": 2.38, "direct_absorption_at_589_nm_per_μm": 4.7, "efficiency_of_an_ideal_solar_cell_0.5_μm_thick_by_direct_absorption_percent": 20.7}, "ground_state": {"method": "r²SCAN+rVV10", "program": "dft", "energy_above_hull_meV_per_atom": 0, "magnetic_order": "none"}, "notes_on_the_results": {"notes": ["Spin–orbit coupling takes much of HSE06's gap, so this spectrum, which lacks it, may be far from the real one.", "Every transition is moved up by 0.15 eV, which makes the least direct gap 0.93 eV, as in HSE06. That is also its band gap.", "The transition across r²SCAN+rVV10's least direct gap, at Γ, is forbidden or nearly so: its Kane energy 2|p|²/m is under 0.01 eV. The first transition at that point whose mean Kane energy is 1 eV or more lies 1.01 eV higher.", "Direct absorption that is under 1 per μm, but can still matter in a thick piece, begins at the least direct gap of 0.93 eV.", "Some polarisation reaches 1 per μm at 1.29 eV, and at 2.11 eV all of them do, a spread of 0.82 eV. By axis, it is first reached at 1.29 eV across c and 2.11 eV along c.", "Up to 8 eV, the mean ε₂, smoothed by 0.1 eV, has a peak of 13 at 4.6 eV.", "Light of 589 nm lies above the direct gap, so the index there is the real part of a complex one, which we haven't tested and which can change fast with the wavelength. The mean index rises by 0.2938 from 656 to 486 nm, for an Abbe number of 8.3, which doesn't count, since the crystal absorbs at or near those wavelengths.", "Sunlight (AM1.5G) offers 51.9 mA/cm² above the band gap of 0.93 eV, of which a film 500 nm thick on a mirror, with no reflection at its front, absorbs 35.8. With only the radiative loss of a perfect absorber with that gap, a film's efficiency would be 20.7%.", "Spin–orbit coupling, which is left out, narrows the least direct gap by 0.81 eV, and may move the onsets by as much. The absorption at 589 nm could then be much stronger. A solar cell's efficiency could be far from this one.", "Spin–orbit coupling may invert these bands, which would make this spectrum's edge false."]}, "run_times": {"this_property": ["HSE06 single point with band energies (6 atoms, 108 k-points, bands at 1 k-point): 13 s on 16 vCPUs (AMD EPYC).", "r²SCAN+rVV10 single point with independent-particle optics, 2 runs (6 atoms, 192 k-points): 14 s (1 k-point for the optics, 35 empty bands) and 3.4 min (56 empty bands, k·p interpolation between the k-points) on 4 vCPUs (AMD EPYC).", "Together these used 18 vCPU-minutes."]}}